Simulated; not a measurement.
{"formula": "V2WP3", "space_group": "Pmc2_1", "property": "Bader charges", "method": {"name": "r²SCAN, with Bader's analysis of the density", "program": "our DFT code", "known_error": "In our tests on over 100 crystals, our DFT code's and VASP's mean charges of an element differed by 0.01 e in the median, and by about 0.3 e at most, in perchlorates, where our DFT code's match a calculation with all the electrons."}, "notes": ["Sites are numbered by element in the order of the structure's list, and are given only where an element's atoms differ by 0.05 e or more.", "A Bader charge is not an oxidation state: in a salt it's usually smaller, and in an alloy it also counts how the atoms share the space.", "Our own script averages the atoms' charges, and gives any maximum of the density on a bond between two like atoms of a non-metal or metalloid to those atoms.", "Electrons between the atoms, as in an electride, count as an atom's unless the density has a maximum there.", "The values leave out spin–orbit coupling."], "caution": "The crystal's structure or ground state is in some doubt; see the notes after the results.", "structure": {"cell": {"a": 3.207, "b": 9.246, "c": 5.552}, "sites": [["V", "2a", 0, 0.22, 0], ["V", "2b", 0.5, 0.4621, 0.0105], ["W", "2a", 0, 0.1098, 0.5123], ["P", "2a", 0, 0.3831, 0.3152], ["P", "2b", 0.5, 0.0678, 0.1777], ["P", "2b", 0.5, 0.2906, 0.6927]], "relaxed_in": "r²SCAN", "starting_structure": "a calculated one from the Alexandria database"}, "values": {"mean_charges_e": {"V": 1.1, "W": 0.91, "P": -1.03}, "charges_of_unlike_sites_e": {"P1": -1.06, "P2": -1.01, "P3": -1.02}, "mean_basin_volumes_Å3": {"V": 9.6, "W": 14.0, "P": 16.4}}, "ground_state": {"method": "r²SCAN", "program": "our DFT code", "energy_above_hull_meV_per_atom": 97, "magnetic_order": "antiferromagnetic", "kind_of_order_is_decided_in_this_method": false}, "notes_on_the_results": {"notes": ["The remaining notes are on the crystal's structure and ground state.", "The magnetic order is undecided, since the lowest states are too close to rank with confidence. DFT often gives a metal weak moments that the real one lacks, so this one's may not be real."]}, "run_times": {"this_property": ["Our DFT code, r²SCAN single point with Bader charges (24 atoms, 264 k-points, spin-polarised): 3.1 min on 16 vCPUs (AMD EPYC)."]}}